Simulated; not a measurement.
{"formula": "SrRhGe", "space_group": "P2_13", "property": "Bader charges", "method": {"name": "r²SCAN, with Bader's analysis of the density", "program": "our DFT code", "known_error": "In our tests on over 100 crystals, our DFT code's and VASP's mean charges of an element differed by 0.01 e in the median, and by about 0.3 e at most, in perchlorates, where our DFT code's match a calculation with all the electrons."}, "notes": ["A Bader charge is not an oxidation state: in a salt it's usually smaller, and in an alloy it also counts how the atoms share the space.", "Our own script averages the atoms' charges, and gives any maximum of the density on a bond between two like atoms of a non-metal or metalloid to those atoms.", "Electrons between the atoms, as in an electride, count as an atom's unless the density has a maximum there."], "structure": {"cell": {"a": 6.585}, "sites": [["Sr", "4a", 0.1075, 0.1075, 0.1075], ["Rh", "4a", 0.8368, 0.8368, 0.8368], ["Ge", "4a", 0.4084, 0.4084, 0.4084]], "relaxed_in": "r²SCAN", "starting_structure": "a calculated one from the Alexandria database"}, "values": {"mean_charges_e": {"Sr": 1.39, "Rh": -1.1, "Ge": -0.29}, "mean_basin_volumes_Å3": {"Sr": 20.2, "Rh": 27.1, "Ge": 24.0}}, "ground_state": {"method": "r²SCAN", "program": "our DFT code", "energy_above_hull_meV_per_atom": 49, "magnetic_order": "none"}, "notes_on_the_results": {"notes": ["The remaining notes are on the crystal's structure and ground state.", "The crystal lies 49 meV per atom above another structure of this formula, one from OQMD in space group P4/nmm."]}, "run_times": {"this_property": ["Our DFT code, r²SCAN single point with Bader charges (12 atoms, 432 k-points): 82 s on 4 vCPUs (Intel Xeon)."]}}